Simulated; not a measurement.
{"formula": "HfTi2Ru", "space_group": "P4/mmm", "property": "orbital make-up of the electronic states", "method": {"name": "r²SCAN, with Löwdin's projections of the states", "program": "our DFT code", "known_error": "In our tests on 61 crystals, our DFT code and VASP agreed within 0.05 eV on a centre and 1 point on a share nine times in ten, but another choice of orbitals often changes a share by 10 to 60% of itself, and typically moves a centre by 0.1 eV, or by 0.3 for an early metal's d and 0.7 for a metal's p."}, "notes": ["Our DFT code projects the states on free atoms' orbitals, made orthogonal by Löwdin's method, and our own script averages over energy, so counts and shares are approximate.", "A shell's centre is the mean energy of the middle 80% of its filled states, over all its element's atoms, and its marks are the means around their 10% and 90% points. Its count includes its share of the bonds, so a formally empty shell has one too.", "Energies are from the Fermi level, and states are counted down to −12 eV, or −17 for Hf 5d and Ti 3d. A shell may have gaps between its marks, so its centre is a mean and needn't be a level. Weight in a distant band can pull a mark far out, and the centre too.", "Densities of states are of both spins, and are converged to about 5%, except beside narrow peaks and in dips. Those at the Fermi level are averaged over about 0.1 eV, so beside a steep edge they take in its tail.", "The rest of the states lies in shells that aren't named, such as most elements' outer s, or in no orbital, as between the atoms. Most metals' empty p shells aren't projected on, so their neighbours' counts and shares take in part of that weight.", "These states are calculated without spin–orbit coupling, which would split Hf 5d."], "structure": {"cell": {"a": 3.1, "c": 7.038}, "sites": [["Hf", "1a", 0, 0, 0], ["Ti", "2h", 0.5, 0.5, 0.2874], ["Ru", "1b", 0, 0, 0.5]], "relaxed_in": "r²SCAN", "starting_structure": "a calculated one from the Alexandria database"}, "values": {"filled_shells": {"Hf 5d": {"electrons_per_atom": 3.3, "centre_eV": -1.34, "lower_mark_eV": -3.3, "upper_mark_eV": -0.3}, "Ti 3d": {"electrons_per_atom": 2.8, "centre_eV": -1.74, "lower_mark_eV": -3.7, "upper_mark_eV": -0.2}, "Ru 4d": {"electrons_per_atom": 7.4, "centre_eV": -2.82, "lower_mark_eV": -4.1, "upper_mark_eV": -1.4}}, "states_at_the_fermi_level_per_eV_per_atom": 0.94, "mean_states_per_eV_per_atom_in_ranges_from_the_fermi_level": {"−1.5 to 0 eV": 1.04, "−0.3 to 0 eV": 1.23, "0 to 0.3 eV": 0.86, "0 to 1.5 eV": 0.94}, "shares_at_the_fermi_level_percent": {"Ti 3d": 56, "Hf 5d": 22, "Ru 4d": 7, "the rest": 15}, "states_at_the_fermi_level_per_eV_per_atom_of_its_element": {"Hf 5d": 0.84, "Ti 3d": 1.05, "Ru 4d": 0.27}}, "ground_state": {"method": "r²SCAN", "program": "our DFT code", "energy_above_hull_meV_per_atom": 73, "magnetic_order": "none"}, "notes_on_the_results": {"notes": ["Within 1.5 eV of the Fermi level the density of states, per eV and atom and averaged over about 0.1 eV, is highest (1.50) at +1.35 eV. Within 1.5 eV of the Fermi level it is lowest (0.57) at +0.80 eV.", "The remaining notes are on the crystal's structure and ground state.", "Another structure of this formula, one from Alexandria in space group Immm, lies 67 meV per atom below the crystal."]}, "run_times": {"this_property": ["Our DFT code, r²SCAN single point with density of states (4 atoms, 605 k-points, 4,410-point k-mesh for the density of states): 30 s on 4 vCPUs (Intel Xeon)."]}}